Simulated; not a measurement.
{"material": "amorphous SiO₂/largely crystalline HfO₂ with an oxide layer of 50% Mg and 50% Sr", "family": "dipole layers between amorphous silica and largely crystalline hafnia", "design": {"dopant": "Mg", "codopant": "Sr", "share": 50}, "added_cations_1e14_per_cm2": {"Mg": 3.63, "Sr": 3.63}, "method": "Learned potentials made this structure. NEP89 quenched the two films, and PET-MAD relaxed them, and then, with every mass set to 25 u, melted the middle of the stack at 5000 K, held it at 3200 K for 4.5 ps, cooled it to 1400 K in 9 ps and then to 100 K, and relaxed it. r²SCAN at 500 eV (PAW, Γ point, dipole correction) then relaxed it for up to 12 steps, towards 0.12 eV/Å. Atoms tagged 0 stayed where the potentials put them, and those tagged 2 moved as one body. The undoped stacks' and crystalline oxides' values were calculated beforehand in the DFT code, with the same PAW files. A threshold shift is the vacuum step of a blank, which is the same stack with a layer of HfO₂, less this stack's.", "check_against_measurements": "This method missed its check: for six elements, differences between mean shifts were 0.32 V off, where 0.25 was allowed and predicting no change gives 0.44. That supports a large change's direction, and not its size. The other quantities are unchecked. Measured with Sr alone, in other stacks: the most negative of five caps of unknown dose (Kirsch et al., Applied Physics Letters, 2008), whose shifts were 0.25 to 0.6 V in size (Sivasubramani et al., VLSI Symposium 2007).", "limits": "There is no silicon channel, gate metal or fixed charge, and the layer was put at the interface by hand. The potentials have no explicit long-range electrostatics. PET-MAD's energies favour large dipoles more than r²SCAN's do, so it probably exaggerates differences between layers. The slab's free faces can set its gap. The melt's height is fixed by an assumed volume for each oxide, which the added thickness mostly repeats.", "note": "This is one small glass. Its step scatters from glass to glass by 0.6 to 1.2 V, depending on the layer, so only the mean of many is a prediction. A state's shares are as the DFT code divides it among the atoms, and another division would give other shares.", "zero_of_the_shifts": "The blank only adds HfO₂ to HfO₂, which should shift nothing, yet its vacuum step lies 0.26 ± 0.05 V from that of the stack with no layer, for an unknown cause. So the zero of these shifts is unsure by about that much, and those from the blank were mostly more negative than the measured ones.", "threshold_shift_of_all_cells_V": {"mean": -0.717, "standard_error": 0.08, "cells": 128, "mean_from_the_stack_with_no_layer": -0.452}, "r2SCAN": {"vacuum_step_hafnia_less_silica_eV": -0.658, "slab_gap_eV": 3.947, "highest_filled_state_shares": {"Si": 0.0, "O": 0.94, "Hf": 0.05, "Mg": 0.0, "Sr": 0.01}, "lowest_empty_state_shares": {"Si": 0.14, "O": 0.64, "Hf": 0.04, "Mg": 0.08, "Sr": 0.09}, "threshold_shift_V": -1.137, "largest_force_left_eV_per_angstrom": 0.078, "dopants": {"Mg": {"effective_coordination_number": 3.64, "oxygen_bond_angstrom": 1.952, "share_of_its_oxygens_on_Si": 0.67, "share_of_its_oxygens_on_Hf": 0.33}, "Sr": {"effective_coordination_number": 4.7, "oxygen_bond_angstrom": 2.52, "share_of_its_oxygens_on_Si": 0.44, "share_of_its_oxygens_on_Hf": 0.56}}, "Si_O_Si_bridges": 43, "oxygens_on_one_Si": 9, "O_O_bonds": 0}, "structure_from_the_learned_potentials": {"cell_angstrom": [10.5, 10.5, 28.0], "elements": "Si O O Si O O Si O O O O O O O O O O O Si Si O Si O O O O Si Si O O Si O O Si Si O Si O Si Si O O O O Si Si O O O O O O O Si Si O O O Si Si Si O O Si O O O Si O O O Si O O O O Hf O O O O Hf O O O O Hf O O O O O O Hf O Hf O O Hf O O O O Hf Hf Hf Hf Hf O Hf Hf Hf Hf O Hf Hf Hf O Hf O O O O Hf O Hf O O O O O O O O O O Hf O O Hf O Hf O O Mg Mg Sr Mg O O O O Sr O O O Mg Sr Sr O", "tags": "0010011010001101100100001001101110110010011110000110110111001001011101011112112111121122221212222122122211212111212211221112211122121222112221121111111111111111", "positions_angstrom": [[9.808, 4.388, 5.815], [6.827, 3.411, 7.609], [0.174, 5.676, 9.572], [0.954, 9.727, 6.263], [6.502, 7.398, 5.267], [4.857, 7.048, 9.739], [2.936, 4.462, 8.921], [2.878, 5.903, 8.171], [8.661, 7.443, 9.601], [0.759, 0.532, 5.277], [5.803, 4.938, 5.819], [9.678, 7.114, 7.271], [4.785, 5.663, 12.001], [5.138, 10.029, 10.026], [9.866, 4.404, 7.43], [2.841, 8.24, 8.945], [0.013, 0.998, 11.419], [4.779, 7.23, 7.104], [6.358, 0.833, 6.251], [9.062, 0.377, 10.953], [8.28, 4.0, 5.421], [10.03, 7.358, 5.708], [0.396, 3.266, 5.323], [7.738, 0.859, 7.15], [6.233, 5.035, 9.784], [0.888, 8.255, 5.582], [6.811, 3.658, 6.013], [10.019, 6.888, 10.401], [2.631, 9.734, 11.028], [4.859, 0.7, 6.967], [0.093, 4.236, 8.854], [2.687, 7.185, 11.516], [7.584, 4.22, 12.006], [3.263, 0.778, 7.401], [5.878, 3.687, 8.926], [2.905, 4.678, 10.538], [3.914, 7.117, 8.447], [10.159, 9.804, 7.285], [6.972, 2.857, 11.544], [6.037, 6.415, 6.462], [4.265, 3.652, 8.428], [2.577, 5.181, 13.235], [6.263, 2.596, 10.095], [1.584, 3.685, 8.571], [5.77, 6.229, 10.798], [0.844, 1.93, 6.128], [7.196, 6.24, 7.621], [6.655, 10.052, 5.27], [10.175, 5.834, 5.141], [3.908, 1.36, 11.533], [9.957, 3.244, 9.989], [2.39, 1.992, 6.691], [0.56, 8.16, 10.349], [3.767, 0.248, 10.34], [7.415, 8.677, 5.664], [9.612, 6.514, 11.894], [8.95, 0.306, 9.37], [3.144, 0.937, 9.005], [9.21, 0.554, 7.797], [8.287, 7.394, 8.039], [4.79, 1.163, 12.892], [6.299, 2.237, 5.406], [8.869, 8.301, 5.02], [2.172, 8.313, 10.425], [10.222, 1.77, 7.327], [10.472, 3.389, 12.745], [6.118, 2.173, 12.748], [10.021, 2.604, 11.471], [7.6, 8.695, 7.306], [8.267, 9.736, 11.73], [2.43, 9.941, 6.931], [3.142, 5.632, 11.823], [5.81, 8.426, 15.776], [8.111, 8.454, 17.186], [6.284, 5.476, 19.396], [6.23, 9.026, 22.969], [7.32, 7.075, 15.594], [9.666, 8.08, 19.197], [2.732, 9.029, 22.971], [5.983, 2.613, 18.592], [6.05, 7.83, 18.656], [9.738, 9.79, 17.328], [8.387, 1.88, 11.492], [4.476, 6.623, 20.967], [2.207, 3.619, 15.554], [5.452, 10.152, 12.969], [4.475, 2.625, 22.543], [9.728, 6.587, 22.928], [0.978, 9.348, 21.158], [2.728, 3.774, 22.98], [8.24, 8.103, 14.248], [6.226, 1.332, 22.914], [2.688, 0.18, 19.34], [2.729, 10.463, 21.437], [0.97, 1.377, 20.958], [6.23, 10.464, 21.441], [4.474, 1.373, 20.957], [1.254, 0.547, 17.221], [9.73, 10.467, 21.444], [9.73, 9.031, 22.976], [8.102, 5.919, 17.125], [4.479, 9.346, 21.152], [7.979, 1.376, 20.962], [4.48, 7.879, 22.547], [1.142, 1.628, 18.857], [7.737, 1.718, 18.722], [0.976, 2.625, 22.548], [2.414, 4.325, 17.414], [6.223, 3.774, 22.97], [0.903, 7.003, 18.829], [8.032, 6.921, 18.889], [9.653, 4.581, 17.147], [7.981, 7.88, 22.548], [4.497, 0.022, 17.357], [6.226, 5.214, 21.447], [2.727, 5.215, 21.453], [4.541, 6.343, 18.793], [9.695, 5.524, 19.213], [0.979, 7.881, 22.553], [9.726, 1.335, 22.918], [7.615, 0.431, 17.146], [0.962, 5.775, 17.228], [0.615, 3.326, 18.011], [9.728, 5.217, 21.454], [7.982, 6.625, 20.966], [2.624, 9.476, 17.36], [9.739, 0.598, 19.039], [6.239, 0.097, 19.349], [7.979, 4.099, 21.161], [7.982, 9.348, 21.155], [2.69, 5.403, 19.332], [2.729, 6.586, 22.924], [0.805, 8.514, 17.411], [2.724, 1.332, 22.909], [0.978, 4.101, 21.166], [6.232, 6.584, 22.918], [6.24, 9.459, 17.551], [8.554, 3.036, 17.598], [4.474, 4.096, 21.156], [7.976, 2.628, 22.548], [9.726, 3.776, 22.98], [4.512, 1.392, 18.884], [3.003, 2.633, 18.445], [0.974, 6.628, 20.97], [8.494, 4.858, 13.594], [1.002, 4.42, 14.181], [1.612, 1.064, 14.875], [8.342, 7.812, 12.403], [4.008, 1.686, 14.165], [6.644, 7.378, 11.518], [4.197, 5.295, 17.073], [9.77, 4.698, 15.115], [7.734, 10.471, 14.554], [9.837, 10.458, 15.516], [6.798, 5.526, 14.533], [3.04, 7.821, 18.467], [6.274, 9.323, 11.296], [4.589, 4.112, 14.663], [4.108, 8.341, 13.99], [2.726, 9.42, 15.415]]}, "structure_after_r2SCAN": {"cell_angstrom": [10.5, 10.5, 28.0], "elements": "Si O O Si O O Si O O O O O O O O O O O Si Si O Si O O O O Si Si O O Si O O Si Si O Si O Si Si O O O O Si Si O O O O O O O Si Si O O O Si Si Si O O Si O O O Si O O O Si O O O O Hf O O O O Hf O O O O Hf O O O O O O Hf O Hf O O Hf O O O O Hf Hf Hf Hf Hf O Hf Hf Hf Hf O Hf Hf Hf O Hf O O O O Hf O Hf O O O O O O O O O O Hf O O Hf O Hf O O Mg Mg Sr Mg O O O O Sr O O O Mg Sr Sr O", "tags": "0010011010001101100100001001101110110010011110000110110111001001011101011112112111121122221212222122122211212111212211221112211122121222112221121111111111111111", "positions_angstrom": [[9.808, 4.388, 5.815], [6.827, 3.411, 7.609], [0.17, 5.649, 9.569], [0.954, 9.727, 6.263], [6.502, 7.398, 5.267], [4.856, 7.038, 9.729], [2.929, 4.454, 8.901], [2.878, 5.903, 8.171], [8.658, 7.433, 9.596], [0.759, 0.532, 5.277], [5.803, 4.938, 5.819], [9.678, 7.114, 7.271], [4.722, 5.617, 11.939], [5.096, 10.026, 9.95], [9.866, 4.404, 7.43], [2.847, 8.261, 8.895], [0.004, 0.844, 11.32], [4.779, 7.23, 7.104], [6.358, 0.833, 6.251], [9.007, 0.32, 10.913], [8.28, 4.0, 5.421], [10.03, 7.358, 5.708], [0.396, 3.266, 5.323], [7.738, 0.859, 7.15], [6.227, 5.008, 9.76], [0.888, 8.255, 5.582], [6.811, 3.658, 6.013], [10.028, 6.881, 10.373], [2.607, 9.747, 10.988], [4.859, 0.7, 6.967], [0.109, 4.214, 8.84], [2.674, 7.197, 11.421], [7.508, 4.162, 11.976], [3.263, 0.778, 7.401], [5.873, 3.66, 8.921], [2.83, 4.65, 10.512], [3.914, 7.117, 8.447], [10.159, 9.804, 7.285], [6.98, 2.767, 11.514], [6.037, 6.415, 6.462], [4.265, 3.652, 8.428], [2.46, 5.288, 13.174], [6.279, 2.548, 10.057], [1.589, 3.682, 8.503], [5.745, 6.181, 10.781], [0.844, 1.93, 6.128], [7.196, 6.24, 7.621], [6.655, 10.052, 5.27], [10.175, 5.834, 5.141], [3.876, 1.417, 11.438], [10.012, 3.182, 9.959], [2.39, 1.992, 6.691], [0.546, 8.167, 10.275], [3.744, 0.26, 10.297], [7.415, 8.677, 5.664], [9.633, 6.537, 11.873], [8.882, 0.27, 9.337], [3.098, 0.961, 8.985], [9.21, 0.554, 7.797], [8.287, 7.394, 8.039], [4.703, 1.147, 12.818], [6.299, 2.237, 5.406], [8.869, 8.301, 5.02], [2.153, 8.335, 10.357], [10.222, 1.77, 7.327], [10.711, 3.134, 12.677], [6.168, 1.97, 12.673], [10.117, 2.471, 11.404], [7.6, 8.695, 7.306], [8.146, 9.726, 11.671], [2.43, 9.941, 6.931], [3.086, 5.639, 11.765], [5.426, 8.53, 15.532], [7.742, 8.584, 16.944], [5.922, 5.603, 19.1], [5.866, 9.157, 22.675], [6.937, 7.199, 15.407], [9.334, 8.206, 18.906], [2.368, 9.16, 22.677], [5.622, 2.709, 18.236], [5.688, 7.959, 18.362], [9.407, 9.911, 17.04], [8.436, 1.855, 11.458], [4.112, 6.754, 20.673], [1.951, 3.653, 15.374], [5.224, 10.085, 12.86], [4.111, 2.756, 22.249], [9.364, 6.718, 22.634], [0.614, 9.479, 20.864], [2.364, 3.905, 22.686], [7.982, 8.134, 14.114], [5.862, 1.463, 22.62], [2.321, 0.295, 19.043], [2.365, 10.594, 21.144], [0.607, 1.508, 20.664], [5.866, 10.594, 21.147], [4.11, 1.504, 20.663], [0.876, 0.674, 16.937], [9.366, 10.598, 21.15], [9.366, 9.162, 22.682], [7.789, 6.036, 16.86], [4.115, 9.477, 20.858], [7.615, 1.507, 20.668], [4.116, 8.01, 22.254], [0.777, 1.742, 18.581], [7.376, 1.822, 18.421], [0.612, 2.756, 22.254], [2.069, 4.446, 17.197], [5.859, 3.905, 22.677], [0.573, 7.131, 18.533], [7.691, 7.06, 18.618], [9.318, 4.682, 16.918], [7.617, 8.01, 22.254], [4.126, 0.147, 17.076], [5.863, 5.345, 21.153], [2.363, 5.346, 21.159], [4.193, 6.494, 18.525], [9.339, 5.644, 18.933], [0.615, 8.012, 22.259], [9.362, 1.466, 22.624], [7.268, 0.548, 16.836], [0.624, 5.891, 16.938], [0.265, 3.46, 17.783], [9.364, 5.348, 21.16], [7.618, 6.756, 20.672], [2.25, 9.616, 17.086], [9.374, 0.717, 18.752], [5.884, 0.224, 19.053], [7.615, 4.23, 20.867], [7.618, 9.479, 20.861], [2.325, 5.545, 19.052], [2.365, 6.717, 22.63], [0.451, 8.622, 17.097], [2.36, 1.463, 22.615], [0.614, 4.232, 20.872], [5.868, 6.714, 22.624], [5.871, 9.601, 17.269], [8.206, 3.132, 17.298], [4.11, 4.227, 20.862], [7.613, 2.759, 22.254], [9.362, 3.907, 22.686], [4.149, 1.515, 18.595], [2.638, 2.762, 18.227], [0.61, 6.759, 20.676], [8.107, 4.954, 13.591], [0.808, 4.508, 14.014], [1.33, 1.235, 14.582], [8.324, 7.829, 12.318], [3.946, 1.75, 14.062], [6.636, 7.315, 11.479], [3.839, 5.44, 16.814], [9.522, 4.692, 14.878], [7.442, 10.559, 14.309], [9.532, 10.55, 15.221], [6.437, 5.604, 14.391], [2.668, 7.958, 18.189], [6.149, 9.242, 11.26], [4.362, 4.162, 14.656], [3.701, 8.353, 13.818], [2.369, 9.566, 15.145]]}, "run_times": ["melt and quench of 2 cells with the learned potential PET-MAD, 64 runs (160 atoms): 1,977 to 6,755 s each on 4 vCPUs (AMD EPYC, Intel Xeon).", "r²SCAN relaxation, 128 runs (160 atoms): 87 to 1,146 s each on 16 vCPUs (AMD EPYC, Intel Xeon).", "HSE06 single point, 4 runs (160 atoms): 406 to 487 s each on 16 vCPUs (AMD EPYC)."]}